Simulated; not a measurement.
{"formula": "KBe2GaCl6", "space_group": "C2/c", "property": "orbital make-up of the electronic states", "method": {"name": "r²SCAN+rVV10, with Löwdin's projections of the states", "program": "our DFT code", "known_error": "In our tests on 61 crystals, our DFT code and VASP agreed within 0.05 eV on a centre and 1 point on a share nine times in ten, but another choice of orbitals often changes a share by 10 to 60% of itself, and typically moves a centre by 0.1 eV, or by 0.3 for an early metal's d and 0.7 for a metal's p."}, "notes": ["Our DFT code projects the states on free atoms' orbitals, made orthogonal by Löwdin's method, and our own script averages over energy, so counts and shares are approximate.", "A shell's centre is the mean energy of the middle 80% of its filled states, over all its element's atoms, and its marks are the means around their 10% and 90% points. Its count includes its share of the bonds, so a formally empty shell has one too.", "Energies are from the valence-band top, and states are counted down to −17 eV. A shell may have gaps between its marks, so its centre is a mean and needn't be a level. Weight in a distant band can pull a mark far out, and the centre too.", "The shares of the highest filled and the lowest empty state are means over any states that are degenerate with them. Those within 0.3 eV can differ, since a flatter band nearby can outweigh that state.", "The rest of the states lies in shells that aren't named, such as most elements' outer s, or in no orbital, as between the atoms. Most metals' empty p shells aren't projected on, so their neighbours' counts and shares take in part of that weight.", "The remaining notes are on the crystal's structure and ground state.", "The gap of a halide in r²SCAN+rVV10 is typically 25 to 35% too narrow, by our tests."], "caution": "The crystal's structure or ground state is in some doubt; see the notes after the results.", "values": {"filled_shells": {"K 3p": {"electrons_per_atom": 6.0, "centre_eV": -11.51, "lower_mark_eV": -11.5, "upper_mark_eV": -11.5}, "Ga 4s": {"electrons_per_atom": 1.9, "centre_eV": -2.15, "lower_mark_eV": -4.5, "upper_mark_eV": -0.1}, "Ga 4p": {"electrons_per_atom": 0.7, "centre_eV": null, "lower_mark_eV": null, "upper_mark_eV": -0.7}, "Cl 3p": {"electrons_per_atom": 5.4, "centre_eV": -1.63, "lower_mark_eV": -3.7, "upper_mark_eV": -0.3}}, "shares_within_0.3_eV_of_the_valence_band_top_percent": {"Cl 3p": 84, "Ga 4s": 14, "Ga 4p": 1, "the rest": 1}, "shares_within_0.3_eV_of_the_conduction_band_bottom_percent": {"Ga 4p": 75, "Cl 3p": 9, "the rest": 15}, "shares_of_the_highest_filled_state_percent": {"Cl 3p": 72, "Ga 4s": 26, "Ga 4p": 1, "the rest": 1}, "shares_of_the_lowest_empty_state_percent": {"Ga 4p": 77, "Cl 3p": 7, "the rest": 16}}, "structure": {"cell": {"a": 13.346, "b": 11.929, "c": 5.779, "beta": 91.76}, "sites": [["K", "4e", 0, 0.1377, 0.25], ["Be", "8f", 0.2482, 0.1617, 0.8538], ["Ga", "4e", 0, 0.6087, 0.25], ["Cl", "8f", 0.1196, 0.3993, 0.2453], ["Cl", "8f", 0.1216, 0.0994, 0.7351], ["Cl", "8f", 0.2496, 0.3331, 0.7879]], "relaxed_in": "r²SCAN+rVV10", "starting_structure": "a calculated one from the Alexandria database"}, "ground_state": {"method": "r²SCAN+rVV10", "program": "our DFT code", "energy_above_hull_meV_per_atom": 74, "magnetic_order": "none"}, "notes_on_the_results": {"notes": ["Part of Ga 4p lies far down, among the s bands, which pull its lower mark down to −14.1 eV, and can pull its centre too, which comes out at −3.54 eV, so neither is given as a value.", "The highest energy at which K 3p holds most of the states is −11.40 eV, and the next band begins 6.70 eV above that.", "The remaining notes are on the crystal's structure and ground state.", "The crystal's relaxation moved far from the starting structure."]}, "run_times": {"this_property": ["Our DFT code, r²SCAN+rVV10 single point with density of states (20 atoms, 45 k-points, 490-point k-mesh for the density of states): 51 s on 16 vCPUs (Intel Xeon)."]}}